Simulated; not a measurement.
{"material": "amorphous Ge₄₉S₅₁", "family": "infrared chalcogenide glasses", "design": {"base": "Ge", "second": "S", "second_percent": 51, "third": null, "third_percent": 0, "fourth": null, "fourth_percent": 0}, "nominal_atomic_percent": {"Ge": 49.0, "S": 51.0}, "method": "One cell of this glass, which learned potentials quenched from the melt and DFT then relaxed. One cell's values scatter about the glass's. The melts were cooled under a load, which was chosen to bring six trial glasses near their measured densities. So fast a quench leaves more disorder than a real glass has, and the composition may really crystallise or unmix. VASP then calculated the cells in r²SCAN+rVV10 at one k-point, without spin. A cell counts as relaxed if no force is over 0.15 eV/Å. A learned potential proposes how the ions follow a strain or a field, and directions in which it slides are pinned. That can leave one cell's modulus a fifth too high. The moduli are Voigt's averages, an upper bound. Neighbours are counted within 0.4 Å of the sum of their covalent radii but not across four-membered rings, and their means are over the atoms. The mean bond length averages each kind of bond's median. The formation energy is from the elements' crystals and molecules, whose runs had their own cutoff and k-meshes, with no correction. The electrons' responses are plain r²SCAN's. The spectrum is of independent electrons on a finer mesh, with the empty bands raised by HSE06's shift. Tauc's line is fitted where α is 100,000 to 400,000 per cm. The index is at 1550 nm, from that spectrum alone. The index leaves out the defects' absorption, below the Tauc gap or under 0.25 eV in r²SCAN. A nearly gapless cell's index can be a fifth from the others'.", "check_against_measurements": {"summary": "Against measurements on chalcogenide films and glasses, this method's mean error, and its root-mean-square error in a change, were: density 3% low and 4% (32 cases, and 1 with no value); Young's modulus 14% low and 20% (32 cases); index 7% high and 11% (18 cases); dielectric constant κ 4% high and 24% (8 cases, and 2 with no value); Tauc gap 22% low and 29% (27 cases). Over amorphous materials of all sorts, they were 1% high and 2% for 50 bond lengths, and 1% high and 13% for 53 coordination numbers. Between like materials the Tauc gap did no better than predicting no change. There were too few cases to judge dielectric constant κ. No formation energy or thermal conductivity was compared.", "properties": {"density": {"bar": "met", "least_change_taken_as_resolved": "10%"}, "Young's modulus": {"bar": "missed, with an error in a change of 20%, against a bar of 13% and 44% for predicting no change", "least_change_taken_as_resolved": "22%"}, "refractive index": {"bar": "missed, with an error in a change of 11%, against a bar of 3.5% and 22% for predicting no change", "least_change_taken_as_resolved": "13%"}, "mean bond length": {"bar": "missed, with an error in a change of 2.7% among films, against a bar of 2% and 22% for predicting no change", "least_change_taken_as_resolved": "4%"}, "mean coordination number": {"bar": "missed, with an error in a change of 13% (15% among films), against a bar of 10% and 69% for predicting no change", "least_change_taken_as_resolved": "17%"}}, "failed": {"Tauc gap, between like materials": "an error in a change of 29%, against a bar of 9% and 24% for predicting no change"}}, "atoms_in_the_cell": {"Ge": 49, "S": 51}, "density_g_per_cm3": 3.66, "youngs_modulus_gpa": 33.139, "mean_coordination": 2.92, "mean_bond_length_angstrom": 2.362, "formation_energy_ev_per_atom": -0.172, "static_dielectric_constant": 21.09, "refractive_index": 3.262, "tauc_gap_ev": 1.055, "bulk_modulus_gpa": 24.53, "shear_modulus_gpa": 12.997, "electronic_dielectric_constant": 10.378, "hse06_gap_between_levels_at_gamma_ev": 0.771, "failures": [], "structure_from_the_learned_potential": {"cubic_cell_side_angstrom": 13.321, "positions_angstrom": {"Ge": [[5.559, 2.84, 11.102], [13.03, 13.125, 9.199], [5.234, 4.027, 3.784], [0.787, 10.906, 9.848], [5.884, 7.354, 1.484], [3.684, 0.183, 3.604], [0.908, 9.269, 6.473], [4.821, 6.988, 8.07], [1.421, 5.09, 10.855], [3.479, 2.56, 2.672], [9.286, 4.012, 12.53], [8.058, 5.779, 9.018], [3.04, 1.523, 11.425], [0.172, 4.186, 8.506], [9.962, 11.162, 3.227], [3.632, 11.134, 12.073], [5.464, 13.134, 0.731], [9.348, 12.91, 6.867], [4.133, 10.961, 7.54], [12.874, 8.699, 2.049], [7.362, 6.84, 4.741], [8.253, 1.658, 9.714], [12.217, 5.31, 2.52], [4.683, 6.789, 11.555], [12.983, 0.231, 12.887], [12.878, 10.061, 11.854], [7.927, 1.363, 2.539], [12.949, 7.435, 12.279], [1.64, 12.251, 4.534], [5.215, 9.188, 11.606], [2.226, 2.504, 0.427], [6.413, 5.19, 10.796], [5.716, 12.519, 4.862], [10.8, 9.621, 6.51], [7.713, 10.962, 4.336], [4.42, 9.325, 5.626], [10.12, 4.503, 9.382], [8.668, 5.31, 2.454], [3.233, 8.849, 3.419], [0.11, 1.788, 7.614], [12.523, 12.998, 4.948], [10.879, 12.713, 10.489], [2.518, 3.395, 5.913], [7.981, 9.568, 9.725], [2.308, 6.449, 3.834], [8.285, 11.571, 12.964], [2.336, 6.207, 1.255], [8.737, 8.217, 1.276], [9.871, 4.081, 6.003]], "S": [[7.452, 9.314, 12.264], [4.398, 5.762, 0.282], [4.5, 9.198, 1.597], [9.963, 10.406, 1.083], [11.48, 5.236, 7.74], [8.755, 12.772, 9.555], [3.012, 7.92, 6.743], [7.489, 3.618, 3.7], [8.081, 2.155, 11.902], [1.452, 8.092, 0.337], [6.278, 8.163, 6.353], [11.149, 4.382, 11.361], [0.036, 7.088, 3.735], [5.638, 9.011, 9.309], [7.865, 5.088, 6.892], [0.145, 11.487, 0.188], [1.171, 4.582, 0.158], [4.73, 3.779, 5.967], [9.166, 7.705, 9.193], [1.362, 5.068, 6.792], [8.546, 10.696, 6.555], [10.027, 2.379, 8.619], [3.488, 12.563, 1.541], [10.33, 5.663, 4.077], [11.157, 9.57, 4.197], [1.911, 11.479, 6.679], [5.225, 6.328, 3.566], [1.553, 10.406, 3.236], [7.59, 8.835, 3.361], [2.807, 6.959, 10.363], [12.241, 1.771, 5.69], [1.665, 3.305, 3.866], [7.377, 0.698, 4.791], [10.796, 0.484, 12.468], [7.885, 5.732, 12.446], [2.277, 1.47, 7.02], [11.447, 7.052, 0.87], [11.677, 11.9, 6.826], [10.82, 10.52, 10.917], [0.338, 1.473, 1.266], [7.122, 11.996, 1.678], [11.079, 13.12, 3.222], [5.385, 12.779, 7.078], [5.553, 12.557, 11.921], [3.081, 3.508, 10.237], [5.916, 1.894, 1.275], [0.214, 9.136, 8.651], [0.533, 1.132, 10.992], [6.286, 2.169, 8.946], [2.996, 11.485, 9.81], [9.918, 3.639, 1.272]]}}, "structure_relaxed_by_dft": {"cubic_cell_side_angstrom": 13.307, "positions_angstrom": {"Ge": [[5.611, 2.765, 11.203], [12.975, 13.157, 9.211], [5.232, 3.989, 3.839], [0.762, 10.942, 9.78], [6.008, 7.305, 1.445], [3.644, 0.203, 3.663], [0.945, 9.189, 6.434], [4.955, 7.164, 7.937], [1.411, 5.145, 10.898], [3.425, 2.557, 2.766], [9.293, 3.992, 12.524], [7.998, 5.764, 8.983], [2.93, 1.502, 11.49], [0.101, 4.233, 8.571], [9.931, 11.08, 3.213], [3.6, 11.194, 12.049], [5.47, 13.094, 0.731], [9.442, 12.95, 6.649], [4.084, 10.993, 7.615], [12.891, 8.698, 2.046], [7.396, 6.861, 4.663], [8.259, 1.689, 9.645], [12.202, 5.26, 2.486], [4.662, 6.781, 11.491], [12.914, 0.27, 12.923], [12.869, 10.096, 11.815], [7.911, 1.269, 2.602], [12.957, 7.429, 12.226], [1.607, 12.2, 4.472], [5.148, 9.197, 11.558], [2.171, 2.492, 0.517], [6.4, 5.156, 10.807], [5.412, 12.295, 5.043], [10.789, 9.622, 6.514], [7.639, 10.955, 4.231], [4.48, 9.481, 5.5], [10.097, 4.551, 9.373], [8.618, 5.17, 2.466], [3.306, 8.812, 3.344], [0.092, 1.831, 7.678], [12.508, 12.999, 4.962], [10.84, 12.712, 10.453], [2.525, 3.382, 6.026], [7.978, 9.635, 9.694], [2.366, 6.42, 3.817], [8.289, 11.475, 12.895], [2.361, 6.155, 1.236], [8.921, 8.128, 1.174], [9.871, 4.105, 5.995]], "S": [[7.394, 9.257, 12.139], [4.4, 5.71, 0.211], [4.589, 9.146, 1.51], [10.029, 10.328, 1.024], [11.43, 5.312, 7.706], [8.78, 12.811, 9.428], [3.084, 7.965, 6.65], [7.469, 3.475, 3.822], [8.1, 2.124, 11.867], [1.447, 8.062, 0.34], [6.347, 8.331, 6.233], [11.161, 4.352, 11.346], [0.077, 7.05, 3.673], [5.6, 9.198, 9.233], [7.812, 5.07, 6.865], [0.113, 11.515, 0.199], [1.095, 4.548, 0.21], [4.741, 3.743, 6.031], [9.067, 7.729, 9.053], [1.457, 5.097, 6.952], [8.625, 10.752, 6.479], [10.046, 2.439, 8.572], [3.476, 12.581, 1.557], [10.319, 5.651, 4.037], [11.282, 9.613, 4.202], [1.811, 11.433, 6.624], [5.244, 6.276, 3.555], [1.559, 10.308, 3.203], [7.776, 8.699, 3.201], [2.806, 6.994, 10.296], [12.21, 1.779, 5.756], [1.617, 3.235, 3.995], [7.277, 0.344, 4.755], [10.731, 0.457, 12.469], [7.924, 5.734, 12.427], [2.262, 1.46, 7.134], [11.413, 6.973, 0.814], [11.744, 11.898, 6.879], [10.805, 10.507, 10.867], [0.268, 1.458, 1.359], [7.074, 11.831, 1.602], [10.874, 13.152, 3.423], [5.216, 12.897, 7.219], [5.533, 12.582, 11.869], [3.019, 3.491, 10.336], [5.983, 1.864, 1.283], [0.297, 9.099, 8.664], [0.478, 1.202, 11.047], [6.246, 2.157, 8.978], [2.966, 11.601, 9.753], [9.9, 3.53, 1.277]]}}, "run_times": ["melt and quench on a learned NEP in LAMMPS, and an anneal on PET-MAD-S 1.6, 6 runs (100 atoms): 829 to 928 s each on 4 vCPUs (Intel Xeon).", "r²SCAN+rVV10 relaxation in VASP, 6 runs (100 atoms): 353 to 1,541 s each on 16 vCPUs (AMD EPYC, Intel Xeon).", "r²SCAN response to a field in VASP, 4 runs (100 atoms): 1,248 to 2,606 s each on 16 vCPUs (AMD EPYC, Intel Xeon).", "r²SCAN+rVV10 force constants in VASP, 4 runs (100 atoms): 432 to 709 s each on 16 vCPUs (AMD EPYC, Intel Xeon).", "r²SCAN+rVV10 elastic constants in VASP, 6 runs (100 atoms): 592 to 1,098 s each on 16 vCPUs (AMD EPYC, Intel Xeon).", "HSE06 levels in VASP, 4 runs (100 atoms): 120 to 210 s each on 16 vCPUs (AMD EPYC, Intel Xeon).", "r²SCAN optical spectrum in VASP, 4 runs (100 atoms): 342 to 619 s each on 16 vCPUs (AMD EPYC, Intel Xeon)."]}